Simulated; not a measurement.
{"formula": "C10H12N4O5S2Zn", "space_group": "C2/c", "property": "Bader charges", "method": {"name": "r²SCAN+rVV10, with Bader's analysis of the density", "program": "our DFT code", "known_error": "In our tests on over 100 crystals, our DFT code's and VASP's mean charges of an element differed by 0.01 e in the median, and by about 0.3 e at most, in perchlorates, where our DFT code's match a calculation with all the electrons."}, "notes": ["Sites are numbered by element in the order of the structure's list, and are given only where an element's atoms differ by 0.05 e or more.", "A Bader charge is not an oxidation state: in a salt it's usually smaller, and in an alloy it also counts how the atoms share the space.", "Our own script averages the atoms' charges, and gives any maximum of the density on a bond between two like atoms of a non-metal or metalloid to those atoms.", "The remaining notes are on the crystal's structure and ground state.", "In a crystal of molecules, the gap in r²SCAN+rVV10 was typically 35 to 45% narrower than by G₀W₀ in our tests."], "structure": {"cell": {"a": 11.671, "b": 9.589, "c": 12.342, "beta": 91.92}, "sites": [["Zn", "4e", 0, 0.2122, 0.25], ["C", "8f", 0.01, 0.2106, 0.4905], ["C", "8f", 0.1439, 0.0933, 0.0748], ["C", "8f", 0.176, 0.1065, 0.9711], ["C", "8f", 0.2128, 0.0216, 0.1619], ["C", "8f", 0.2451, 0.1119, 0.2597], ["O", "4e", 0, 0.4182, 0.25], ["O", "8f", 0.1635, 0.4153, 0.6881], ["O", "8f", 0.1776, 0.2083, 0.2864], ["N", "8f", 0.039, 0.1528, 0.0974], ["N", "8f", 0.1117, 0.2732, 0.4942], ["H", "8f", 0.0647, 0.4781, 0.2286], ["H", "8f", 0.1397, 0.3231, 0.5636], ["H", "8f", 0.1593, 0.2665, 0.4268], ["H", "8f", 0.1645, 0.0675, 0.6932], ["H", "8f", 0.2091, 0.4791, 0.3709], ["H", "8f", 0.2541, 0.0714, 0.9355], ["S", "8f", 0.0727, 0.196, 0.8951]], "relaxed_in": "r²SCAN+rVV10", "starting_structure": "a measured one from the Crystallography Open Database"}, "values": {"mean_charges_e": {"Zn": 1.36, "C": 0.61, "O": -1.29, "N": -1.34, "H": 0.32, "S": 0.24}, "charges_of_unlike_sites_e": {"C1": 1.08, "C2": 0.45, "C3": -0.23, "C4": 0.0, "C5": 1.73, "H1": 0.66, "H2": 0.52, "H3": 0.5, "H4": 0.06, "H5": 0.07, "H6": 0.13}, "mean_basin_volumes_Å3": {"Zn": 10.6, "C": 8.0, "O": 16.5, "N": 15.1, "H": 4.2, "S": 26.1}}, "ground_state": {"method": "r²SCAN+rVV10", "program": "our DFT code", "energy_above_hull_meV_per_atom": 168, "magnetic_order": "none"}, "notes_on_the_results": {"notes": ["The basins leave out 3% of the cell, where the density is under 0.001 electrons per bohr³."]}, "run_times": {"this_property": ["Our DFT code, r²SCAN+rVV10 single point with Bader charges (68 atoms, 75 k-points): 72 s on 16 vCPUs (Intel Xeon)."]}}